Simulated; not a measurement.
{"material": "Hf0.5Zr0.5O2 with Y on 12.5% of the cation sites and compensating vacancies on 3.12% of the O sites, as a (111) film at 0% biaxial strain", "series": ["Hf0.5Zr0.5O2 with 2n Y on cation sites and n anion vacancies, in a cell of 32 formula units, as a (111) film at 0% strain: the number n changes", "Hf0.5Zr0.5O2 with 4 X on cation sites and 2 anion vacancies, in a cell of 32 formula units, as a (111) film at 0% strain: the element X changes", "Fluorite oxides with 4 Y on cation sites and 2 anion vacancies, in a cell of 32 formula units, as a (111) film at 0% strain: the host changes", "Hf0.5Zr0.5O2 with 4 Y on cation sites and 2 anion vacancies, in a cell of 32 formula units, as a (111) film: the strain changes"], "method": "Plane-wave PAW DFT in our DFT code, with static nuclei, in a neutral periodic cell of 32 formula units, Hf14Zr14Y4O62. Structures were searched with the learned potential PET-MAD, which also proposed the steps, and relaxed on r²SCAN+rVV10's forces at the k-point (¼, ¼, ¼). Values in r²SCAN, PBEsol and LDA are each relaxed again in that functional, on its own lattice, and HSE06's are single points on the r²SCAN+rVV10 structures. Energies, gaps and charges are taken on four k-points that include Γ, after a search for lower electronic states, which also tries spin in the main method, and in the others if the gap is narrow. A gap is between the last filled and the first empty level there, a defect's included. The smooth cutoff is centred at 570 eV, or 510 eV in HSE06. The film is a bulk cell with no surfaces, whose plane is held at this strain from the same composition's stress-free polar phase (positive is tensile). It can stretch and shear out of that plane. The polar phase's long axis is a, its polar and spacer layers alternate along b, and its polar axis is c. Space groups are those of the pure oxides. The starting state was tested for a plateau by relaxing its atoms further, towards 0.001 eV/Å, and then its cell if they moved, and any fall of over 0.5 meV per formula unit was kept. The reversed states and any minimum on a route weren't tested so. The cations are in one fixed quasi-random arrangement. Coordinations are Hoppe's effective ones, with their weighted bond lengths. The dopants' and vacancies' sites aren't searched again in the reversed state, so it can differ in energy. Uniform reversal is a climbing elastic band on which the rows of anions along c are held in step, as is the ions' net shift along a and b. The atoms are otherwise free. A barrier is its top over the starting state. That top wasn't tested for a second unstable direction, so a lower way may lie beside it. The polarisation is half the charge that a reversal moves along c, by Berry phases. Those phases, and the images' and the reversed state's energies, are at (¼, ¼, ¼). The steepest slope is the field along c at which the band's own path would run downhill throughout. Nothing is relaxed in a field, so it only estimates the intrinsic coercive field. Real films switch by nuclei and moving walls, at lower fields. The free path holds no atoms, and its barrier depends on the cell's size. It was searched with PET-MAD, on which its way between the saddles rests. The other methods have only the saddle that is highest in the main one.", "known_errors": ["The checks against measurements give mean differences, for r²SCAN+rVV10 unless another method is named. Our marks were set beforehand. A value's is in brackets, and changes between compositions or stresses have to be within 50% of their size, with 80% going the right way.", "The polarisation by the tetragonal route, against spontaneous ones inferred from Y-doped HfO2 films: 12% off on 3 values (mark 20%). This met our marks.", "That polarisation, against √3 times the remanent one of (111) HfO2 films with Ce, Y or Zr: 2.1 times as large on 5 values (mark 20%); the changes are 46% off; 2 of 2 go the right way. This missed our marks. A remanent value counts only the part of a film that is polar and switches.", "The steepest slope of a uniform reversal's energy against its polarisation, on the route where it's least, against the coercive fields along c of (111) HfO2 films with Ce, Y or Zr: 7.7 times as large on 5 values (mark 50%). This missed our marks. Films switch by nuclei and moving walls.", "Barriers have no measured values. Other dopants weren't checked, nor the effects of vacancies or strain.", "VASP's r²SCAN+rVV10 differs by 4% on 22 barriers (of 74 meV per formula unit on average).", "In undoped crystals, on 24 barriers (of 106 meV per formula unit on average), the differences from the RPA are 5% for r²SCAN+rVV10, 7% for r²SCAN, 5% for PBEsol, 9% for LDA and 12% for HSE06.", "The free path is searched twice, the second time harder, and the lower sound one is kept. ", "Our DFT code warns that the Berry phases' mesh is coarse, but 2×2×4 k-points changed 15 polarisations by 0.3% at most.", "Another quasi-random arrangement of the dopants changed 48 uniform barriers by 11% on average, and 37 meV per formula unit at most."], "doubts": ["Some of these results are doubtful; see the notes after them."], "starting_state": {"r²SCAN+rVV10": {"a_b_c_A": [5.248, 5.086, 5.134], "angles_deg": [89.8, 90.0, 90.0], "volume_per_cation_site_A3": 34.26, "by_element": {"Y": {"coordination": 6.8, "bond_A": 2.288, "bader_charge_e": 2.25}, "Hf": {"coordination": 6.5, "bond_A": 2.122, "bader_charge_e": 2.72}, "Zr": {"coordination": 6.6, "bond_A": 2.144, "bader_charge_e": 2.68}, "O": {"coordination": 3.4, "bond_A": 2.146, "bader_charge_e": -1.37}}, "mean_anion_shifts_from_fluorite_A": {"tetragonal_along_a": 0.305, "polar_along_c": 0.233, "antipolar_along_c": 0.226}, "mean_stress_in_the_plane_GPa": 0.5}, "gap_eV": {"r²SCAN+rVV10": 4.18, "HSE06": 5.31}}, "uniform_reversal": {"by the tetragonal structure": {"motion": "The threefold oxygens go back through their fluorite sites, and the same layers end polar.", "no_band_to_a_reversed_state": "In r²SCAN+rVV10 the reversed state relaxed to a structure nearer to the tetragonal phase. It ended 0.23 Å rms from the pure tetragonal phase, with 0 atoms over 0.7 Å from its sites, and 15% of the way to the antipolar phase.", "barrier_to_the_tetragonal_phase_meV_per_formula_unit": {"r²SCAN+rVV10": 17.7, "HSE06": 19.3}, "r²SCAN+rVV10": {"tetragonal_minimum": "yes", "anions'_mean_travel_against_the_cations_A": 0.193, "effective_charge_of_an_anion_over_that_travel_e": -1.95, "images": {"charge_switched_uC_per_cm2": [0.0, 4.6, 10.0, 16.2, 21.9, 28.1, 34.1], "energy_meV_per_formula_unit": [0.0, 4.6, 13.3, 17.7, 13.9, 4.4, -1.8], "largest_force_left_eV_per_A": 0.06}}, "top": {"r²SCAN+rVV10": {"a_b_c_A": [5.211, 5.094, 5.128], "angles_deg": [89.8, 90.5, 90.3], "volume_per_cation_site_A3": 34.03, "by_element": {"Y": {"coordination": 6.8, "bond_A": 2.287, "bader_charge_e": 2.25}, "Hf": {"coordination": 6.4, "bond_A": 2.121, "bader_charge_e": 2.72}, "Zr": {"coordination": 6.5, "bond_A": 2.149, "bader_charge_e": 2.69}, "O": {"coordination": 3.3, "bond_A": 2.148, "bader_charge_e": -1.37}}, "mean_anion_shifts_from_fluorite_A": {"tetragonal_along_a": 0.248, "polar_along_c": 0.133, "antipolar_along_c": 0.105}, "mean_stress_in_the_plane_GPa": -0.1}, "gap_eV": {"r²SCAN+rVV10": 4.35, "HSE06": 5.49}}}, "with the layers changing roles": {"motion": "The spacer layers turn polar as the polar ones turn into spacers. Halfway is the Pbcn structure, or the tetragonal one where the antipolar shift vanishes.", "no_band_to_a_reversed_state": "In r²SCAN+rVV10 the reversed state relaxed to a structure nearer to the tetragonal phase. It ended 0.23 Å rms from the pure tetragonal phase, with 0 atoms over 0.7 Å from its sites, and 15% of the way to the antipolar phase."}, "across the cation planes": {"motion": "The threefold oxygens go on through a plane of cations, by the Pbcm structure. That moves charge the opposite way to the other two routes.", "barrier_meV_per_formula_unit": {"r²SCAN+rVV10": 171.1, "r²SCAN": 178.6, "PBEsol": 167.5, "HSE06": 194.6}, "polarisation_uC_per_cm2": {"r²SCAN+rVV10": 70.7, "r²SCAN": 71.0, "PBEsol": 70.6}, "steepest_slope_as_a_field_there_and_back_MV_per_cm": {"r²SCAN+rVV10": [21.7, 29.5], "r²SCAN": [23.5, 28.6], "PBEsol": [22.7, 27.4]}, "reversed_state's_energy_meV_per_formula_unit": {"r²SCAN+rVV10": 21.9, "r²SCAN": 22.1, "PBEsol": 19.9}, "r²SCAN+rVV10": {"polarisation_normal_to_the_film_uC_per_cm2": 41.1, "anions'_mean_travel_against_the_cations_A": 0.779, "effective_charge_of_an_anion_over_that_travel_e": -2.0, "images": {"charge_switched_uC_per_cm2": [0.0, 7.3, 16.7, 29.4, 46.4, 70.1, 92.8, 113.1, 124.0, 133.8, 141.5], "energy_meV_per_formula_unit": [0.0, 8.3, 43.8, 99.8, 149.5, 170.9, 153.7, 116.5, 89.6, 32.3, 21.9], "largest_force_left_eV_per_A": 0.07}}, "top": {"r²SCAN+rVV10": {"a_b_c_A": [5.268, 5.055, 5.084], "angles_deg": [90.7, 90.3, 90.1], "volume_per_cation_site_A3": 33.85, "by_element": {"Y": {"coordination": 6.4, "bond_A": 2.282, "bader_charge_e": 2.24}, "Hf": {"coordination": 6.0, "bond_A": 2.104, "bader_charge_e": 2.7}, "Zr": {"coordination": 6.3, "bond_A": 2.144, "bader_charge_e": 2.67}, "O": {"coordination": 3.1, "bond_A": 2.127, "bader_charge_e": -1.36}}, "mean_anion_shifts_from_fluorite_A": {"tetragonal_along_a": 0.338, "polar_along_c": 0.616, "antipolar_along_c": 0.614}, "mean_stress_in_the_plane_GPa": 1.3}, "gap_eV": {"r²SCAN+rVV10": 3.78, "HSE06": 4.86}}}}, "lowest_free_path_found": {"search": "PET-MAD relaxed 2 paths, towards 1 reversed state. The one that was kept, by its r²SCAN+rVV10 top, began as the route across the cation planes, taken by single rows of oxygen. It has 12 high summits in PET-MAD, of which r²SCAN+rVV10 refined 1.", "barrier_meV_per_formula_unit": {"r²SCAN+rVV10": 62.7, "r²SCAN": 65.4, "PBEsol": 61.3, "LDA": 62.6, "HSE06": 71.5}, "r²SCAN+rVV10": {"barrier_eV_per_cell": 2.01, "barrier_over_the_lowest_uniform_one": 0.37, "rows_of_oxygen_at_the_top": {"under a fifth of the way": 1, "on their way": 2, "over four fifths of the way": 5}}, "top": {"r²SCAN+rVV10": {"a_b_c_A": [5.25, 5.058, 5.096], "angles_deg": [90.6, 90.4, 90.3], "volume_per_cation_site_A3": 33.83, "by_element": {"Y": {"coordination": 6.8, "bond_A": 2.287, "bader_charge_e": 2.25}, "Hf": {"coordination": 6.6, "bond_A": 2.122, "bader_charge_e": 2.71}, "Zr": {"coordination": 6.4, "bond_A": 2.134, "bader_charge_e": 2.67}, "O": {"coordination": 3.3, "bond_A": 2.138, "bader_charge_e": -1.36}}, "mean_anion_shifts_from_fluorite_A": {"tetragonal_along_a": 0.255, "polar_along_c": 0.757, "antipolar_along_c": 0.761}, "mean_stress_in_the_plane_GPa": -1.9}, "gap_eV": {"r²SCAN+rVV10": 3.88, "HSE06": 5.0}}}, "changes": {"from": "Hf0.5Zr0.5O2 with Y on 12.5% of the cation sites and compensating vacancies on 3.12% of the O sites, stress-free", "the barrier to uniform reversal across the cation planes, in meV per formula unit": {"r²SCAN+rVV10": 3.6, "r²SCAN": 3.4, "PBEsol": 3.3, "HSE06": 3.0, "methods_agree_on_the_sign": "yes among these, but there is no value in LDA", "note": "The other case's record lists a doubt on this."}, "the barrier on the lowest free path found, in meV per formula unit": {"r²SCAN+rVV10": -6.0, "r²SCAN": -0.7, "PBEsol": -1.5, "LDA": -5.3, "HSE06": 4.7, "methods_agree_on_the_sign": "no"}, "the polarisation that reverses across the cation planes, in μC/cm²": {"r²SCAN+rVV10": 0.0, "r²SCAN": 0.0, "PBEsol": 0.0, "methods_agree_on_the_sign": "too close to tell among these, but there is no value in LDA", "note": "The other case's record lists a doubt on this."}}, "r²SCAN+rVV10_structure_at_the_top_across_the_cation_planes": {"cell_A": [[10.536, -0.048, -0.083], [0.026, 10.11, -0.083], [0.026, -0.048, 10.169]], "fractional_positions": {"Y": "0.0089 0.0076 0.9782; 0.2447 0.5067 0.2140; 0.5111 0.5163 0.4694; 0.4897 0.7456 0.7374", "Hf": "0.0181 0.0097 0.4832; 0.9818 0.2391 0.7300; 0.0167 0.5113 0.4938; 0.9890 0.7302 0.2300; 0.2529 0.2347 0.4686; 0.2465 0.7275 0.4792; 0.4851 0.2449 0.2234; 0.4914 0.2322 0.7320; 0.5111 0.5139 0.9772; 0.4906 0.7426 0.2122; 0.7335 0.0147 0.7002; 0.7632 0.2246 0.9697; 0.7765 0.2539 0.4722; 0.7654 0.7284 0.9728", "Zr": "0.9856 0.2394 0.2315; 0.0130 0.5092 0.9744; 0.9784 0.7434 0.7377; 0.2338 0.0085 0.2096; 0.2351 0.0105 0.7232; 0.2628 0.2396 0.9645; 0.2361 0.5073 0.7291; 0.2648 0.7483 0.9733; 0.5151 0.0128 0.9890; 0.5257 0.0295 0.4690; 0.7397 0.0053 0.2327; 0.7381 0.5130 0.2413; 0.7292 0.5081 0.7089; 0.7694 0.7440 0.4730", "O": "0.1322 0.1645 0.1044; 0.1263 0.1376 0.3516; 0.1233 0.1519 0.6012; 0.1248 0.1457 0.8451; 0.0555 0.4162 0.1973; 0.2050 0.4231 0.5172; 0.0548 0.4213 0.7174; 0.1874 0.4216 0.9669; 0.1217 0.6574 0.0961; 0.1230 0.6347 0.3546; 0.1194 0.6529 0.6062; 0.1250 0.6440 0.8484; 0.0592 0.9143 0.2160; 0.2203 0.9218 0.4927; 0.0564 0.9246 0.7052; 0.2039 0.9328 0.9892; 0.3769 0.1079 0.1023; 0.3770 0.1026 0.3494; 0.3791 0.1400 0.5939; 0.3822 0.0979 0.8531; 0.3464 0.3476 0.3291; 0.3225 0.3282 0.7731; 0.4207 0.3446 0.0485; 0.3819 0.6113 0.0951; 0.3819 0.6479 0.3515; 0.3644 0.6239 0.5999; 0.3762 0.5913 0.8527; 0.3159 0.8353 0.2043; 0.2981 0.8341 0.7657; 0.4585 0.8249 0.9810; 0.6257 0.1475 0.1044; 0.6269 0.1634 0.3536; 0.6288 0.1667 0.5934; 0.6234 0.1242 0.8471; 0.5662 0.4232 0.2569; 0.7069 0.4341 0.4857; 0.5473 0.4157 0.6940; 0.6647 0.3908 0.9595; 0.6276 0.6338 0.1002; 0.6312 0.6628 0.3468; 0.6314 0.6576 0.5963; 0.6313 0.6325 0.8540; 0.5552 0.9265 0.2600; 0.7035 0.9342 0.4714; 0.5407 0.9397 0.6553; 0.6936 0.9119 0.0143; 0.8692 0.1139 0.1084; 0.8812 0.0938 0.3556; 0.8791 0.1024 0.5972; 0.8622 0.0984 0.8412; 0.8101 0.3293 0.2625; 0.9614 0.3236 0.4733; 0.8065 0.3244 0.7058; 0.9321 0.3247 0.9572; 0.8716 0.6016 0.1007; 0.8840 0.5965 0.3554; 0.8777 0.6080 0.6013; 0.8696 0.5870 0.8449; 0.8146 0.8239 0.2457; 0.9540 0.8259 0.4768; 0.7933 0.8318 0.7308; 0.9416 0.8077 0.9471"}}, "notes_on_the_results": {"doubts": ["In LDA, the reversed state of the route across the cation planes relaxed to a structure nearer to the tetragonal phase. It ended 0.27 Å rms from the pure tetragonal phase, with 1 atom over 0.7 Å from its sites, and 18% of the way to the polar phase."]}, "run_times": ["tighter r²SCAN+rVV10 relaxations of the phases in our DFT code, 6 runs (94 atoms): 63 to 157 s each on 8 vCPUs (AMD EPYC, AMD EPYC 9755).", "one route's r²SCAN+rVV10 relaxations and elastic bands in our DFT code, with starts and steps from PET-MAD, 3 runs (94 atoms): 367 to 1,676 s each on 8 vCPUs (AMD EPYC 9755).", "a search for paths with PET-MAD, and its r²SCAN+rVV10 saddles in our DFT code, 2 runs (94 atoms): 778 to 1,162 s each on 16 vCPUs (AMD EPYC 9755).", "r²SCAN+rVV10 single points in our DFT code, with a search for lower electronic states and Bader charges (94 atoms): 1,168 s on 8 vCPUs (AMD EPYC).", "the phases, bands and saddle relaxed again in r²SCAN, in our DFT code, with steps from PET-MAD, 2 runs (94 atoms): 120 to 784 s each on 8 vCPUs (AMD EPYC, AMD EPYC 9755).", "tighter r²SCAN relaxations of the phases in our DFT code, 2 runs (94 atoms): 61 to 231 s each on 8 vCPUs (AMD EPYC, AMD EPYC 9755).", "r²SCAN single points in our DFT code, with a search for lower electronic states (94 atoms): 500 s on 8 vCPUs (AMD EPYC).", "the phases, bands and saddle relaxed again in PBEsol, in our DFT code, with steps from PET-MAD, 2 runs (94 atoms): 100 to 546 s each on 8 vCPUs (AMD EPYC, AMD EPYC 9755).", "tighter PBEsol relaxations of the phases in our DFT code, 2 runs (94 atoms): 47 to 239 s each on 8 vCPUs (AMD EPYC, AMD EPYC 9755).", "PBEsol single points in our DFT code, with a search for lower electronic states (94 atoms): 138 s on 8 vCPUs (AMD EPYC).", "the phases, bands and saddle relaxed again in LDA, in our DFT code, with steps from PET-MAD, 2 runs (94 atoms): 87 to 495 s each on 8 vCPUs (AMD EPYC, AMD EPYC 9755).", "tighter LDA relaxations of the phases in our DFT code, 2 runs (94 atoms): 65 to 150 s each on 8 vCPUs (AMD EPYC, AMD EPYC 9755).", "LDA single points in our DFT code, with a search for lower electronic states (94 atoms): 135 s on 8 vCPUs (AMD EPYC).", "HSE06 single points in our DFT code, with a search for lower electronic states, 2 runs (94 atoms): 60 to 68 s each on one H100.", "r²SCAN+rVV10 single points in our DFT code, with a search for lower electronic states and Berry phases (94 atoms): 1,133 s on 8 vCPUs (AMD EPYC 9755).", "r²SCAN single points in our DFT code, with a search for lower electronic states and Berry phases (94 atoms): 741 s on 8 vCPUs (AMD EPYC 9755).", "PBEsol single points in our DFT code, with a search for lower electronic states and Berry phases (94 atoms): 153 s on 8 vCPUs (AMD EPYC 9755)."]}